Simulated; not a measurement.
{"formula": "SrLa2Pd2", "space_group": "P4/mbm", "property": "plasma frequency and Fermi velocity", "method": {"name": "r²SCAN", "program": "The DFT code and BoltzTraP2 26.3.1", "known_error": "In our tests on 28 metals, its plasma frequencies missed the measured ones by 13% in the median and were mostly too high, most of all in the magnets Fe and FeSn, at 1.7 and 2.6 times the measured."}, "notes": ["BoltzTraP2 interpolated the bands from 1248 irreducible k-points. The sums over the Fermi surface are at 300 K, without spin–orbit coupling. The plasma frequency is Drude's, unscreened. All electrons are taken to have one mean free path λ, which isn't calculated. Correlations that make electrons heavier are left out."], "structure": {"cell": {"a": 8.212, "c": 4.206}, "sites": [["Sr", "2a", 0, 0, 0], ["La", "4h", 0.1572, 0.6572, 0.5], ["Pd", "4g", 0.3711, 0.8711, 0]], "relaxed_in": "r²SCAN", "starting_structure": "a calculated one from the Alexandria database"}, "values": {"plasma_frequency_eV": 2.8, "rms_fermi_velocity_1e5_m_per_s": 3.33, "resistivity_times_mean_free_path_1e-16_ohm_m2": 22.5, "lowest_plasma_frequency_eV": 2.68, "highest_plasma_frequency_eV": 2.86, "resistivity_times_mean_free_path_along_best_axis_1e-16_ohm_m2": 21.6, "resistivity_times_mean_free_path_along_worst_axis_1e-16_ohm_m2": 24.4}, "ground_state": {"method": "r²SCAN", "program": "dft", "energy_above_hull_meV_per_atom": 84, "magnetic_order": "none"}, "notes_on_the_results": {"notes": ["The plasma frequency is 2.86 eV in the ab plane and 2.68 along c, with a root mean square of 2.80. On their own k-mesh, these sums have 0.77 states per eV and atom at the Fermi level.", "The resistivity times λ is 21.6 × 10⁻¹⁶ Ω m² in the ab plane and 24.4 along c, with a harmonic mean of 22.5."]}, "run_times": {"this_property": ["r²SCAN single point with band energies (10 atoms, 160 k-points, bands at 40 k-points): 20 s on 4 vCPUs (AMD EPYC).", "r²SCAN single point with band energies, 9 runs (10 atoms, 160 k-points): from 14 s (bands at 200 k-points) to 41 s (bands at 624 k-points) on 16 vCPUs (AMD EPYC), summing to 3.7 min.", "BoltzTraP2, band interpolation and Boltzmann transport, 5 runs (10 atoms, 7 bands): from 3 s (40 irreducible k-points) to 12 s (1,248 irreducible k-points) on 4 vCPUs (AMD EPYC), summing to 25 s.", "Together these used 63 vCPU-minutes."]}}